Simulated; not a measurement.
{"formula": "Tl3La2AcTe6", "space_group": "C2/m", "property": "electric field gradients and quadrupole couplings", "method": {"name": "r²SCAN+rVV10", "program": "dft", "known_error": "In our tests on 74 crystals, 83 quadrupole couplings of various elements lay typically 10% from the measured ones, and within 25% four times in five, though small ones can be far off."}, "notes": ["The gradients are for atoms at rest. Vzz is the tensor's principal value of largest size. A coupling is the size of eQVzz/h, for the isotope's tabulated quadrupole moment Q (Stone, IAEA, INDC(NDS)-0833, 2021). A site's number counts its element's sites in the structure's order.", "Spin–orbit coupling is left out, which can move the gradients at and beside Tl and Te. In our tests it moved some heavy elements' by next to nothing, and Bi's in Bi₂Se₃ by over half.", "We haven't compared a gradient at Tl1, Tl2 and Ac with measurement, so the known error doesn't cover it.", "The remaining notes are on the crystal's structure and ground state.", "The gap in r²SCAN+rVV10 is typically 20 to 30% too narrow, by our tests."], "structure": {"cell": {"a": 8.113, "b": 14.047, "c": 8.474, "beta": 108.6}, "sites": [["Tl", "2a", 0, 0, 0], ["Tl", "4g", 0, 0.3353, 0], ["La", "4h", 0, 0.167, 0.5], ["Ac", "2d", 0, 0.5, 0.5], ["Te", "4i", 0.2343, 0, 0.7264], ["Te", "8j", 0.2467, 0.3296, 0.7286]], "relaxed_in": "r²SCAN+rVV10", "starting_structure": "a calculated one from the Alexandria database"}, "values": {"sites": {"Tl1": {"Vzz_1e21_V_per_m2": -3.14, "asymmetry": 0.27}, "Tl2": {"Vzz_1e21_V_per_m2": -2.09, "asymmetry": 0.66}, "La": {"Vzz_1e21_V_per_m2": 0.82, "asymmetry": 0.25, "Vzz_axis": "at 59° to its shortest bond (to Te)", "isotope": "139La", "quadrupole_coupling_size_MHz": 4.07, "highest_NQR_line_MHz": 0.866}, "Ac": {"Vzz_1e21_V_per_m2": 4.32, "asymmetry": 0.21}, "Te1": {"Vzz_1e21_V_per_m2": 2.77, "asymmetry": 0.03}, "Te2": {"Vzz_1e21_V_per_m2": 2.77, "asymmetry": 0.11}}}, "ground_state": {"method": "r²SCAN+rVV10", "program": "dft", "energy_above_hull_meV_per_atom": 10, "magnetic_order": "none"}, "run_times": {"this_property": ["r²SCAN+rVV10 single point with electric field gradients (12 atoms, 100 k-points): 26 s on 16 vCPUs (Intel Xeon)."]}}